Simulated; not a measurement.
{"formula": "Ba3CoO5", "space_group": "I4/mcm", "property": "effective masses", "method": {"name": "r²SCAN+U without spin–orbit coupling or phonons, as the bare bands' conductivity masses, averaged over each edge's carriers at 300 K", "program": "The DFT code and BoltzTraP2 26.3.1"}, "notes": ["A carrier's mass is the harmonic mean over directions.", "The distance to the next band is the least at one k-point, among the states within 0.1 eV of the edge.", "The moments are held in their order, which a real crystal may have lost at 300 K. Another order, even of nearly the same energy, can halve or double a heavy mass.", "Values are capped at 50 mₑ. A heavier mass is only rough, and the interpolation's noise can make it far too light.", "These masses can depend strongly on the U, and with the same U two codes differed by a quarter in one of our tests. Real carriers in such a crystal may hop as small polarons, which are left out.", "The remaining notes are on the crystal's structure and ground state.", "In our tests on oxides, the gap in r²SCAN with a U missed measured ones by 0.5 eV on average, and was about as often too wide as too narrow.", "r²SCAN+U can choose the wrong magnetic order, or give one to a crystal that really has none."], "caution": "Some of these results are doubtful; see the notes after them.", "structure": {"cell": {"a": 7.282, "c": 11.655}, "sites": [["Ba", "4a", 0, 0, 0.25], ["Ba", "8h", 0.1763, 0.6763, 0], ["Co", "4b", 0, 0.5, 0.25], ["O", "4c", 0, 0, 0], ["O", "16l", 0.1382, 0.6382, 0.3434]], "relaxed_in": "r²SCAN+U (U = 2.3 eV on Co)", "starting_structure": "a calculated one from the Materials Project"}, "values": {"electron_mass_mₑ": 6.9, "electron_masses_by_direction_mₑ": {"in the ab plane": 4.6, "along c": "over 50"}, "electron_density_of_states_mass_mₑ": 5.6, "effective_density_of_conduction_states_at_300_K_per_cm3": 3.4e+20, "distance_to_the_next_conduction_band_of_its_spin_eV": 0.0, "hole_mass_mₑ": 1.5, "hole_masses_by_direction_mₑ": {"in the ab plane": 1.0, "along c": "over 50"}, "hole_density_of_states_mass_mₑ": 6.6, "effective_density_of_valence_states_at_300_K_per_cm3": 4.3e+20, "distance_to_the_next_valence_band_of_its_spin_eV": 0.0}, "ground_state": {"method": "r²SCAN+U", "program": "dft", "energy_above_hull_meV_per_atom": 0, "magnetic_order": "antiferromagnetic"}, "notes_on_the_results": {"notes": ["Electrons: 4.61 mₑ in the ab plane and 370 along c, with a harmonic mean of 6.88. Their density-of-states mass, with all bands and valleys, is 5.63 mₑ. At the edge's own wavevector, the next band of its spin lies 0.05 eV higher. Among the states within 0.1 eV of the edge, that vertical distance falls to zero.", "Holes: 1.00 mₑ in the ab plane and 86 along c, with a harmonic mean of 1.49. Their density-of-states mass, with all bands and valleys, is 6.62 mₑ. Two bands of one spin meet at the edge.", "The gap of these bands, 0.98 eV, is well under HSE06's, 2.07, but HSE06 can overstate the gaps of such compounds, so either may be the nearer.", "The magnetic cell is twice as large as the crystal's primitive cell. That folds the bands, so the next band can be the same one, brought from another wavevector."], "on_the_method": {"known_error": "We have no test on magnets or on bands as narrow as its electrons', whose masses depend strongly on the functional and the U, and whose real carriers often hop as small polarons."}}, "run_times": {"this_property": ["r²SCAN+U single point with band energies, 6 runs (36 atoms, 64 k-points, spin-polarised): from 29 s (bands at 18 k-points) to 3.8 min (bands at 320 k-points) on 16 vCPUs (AMD EPYC), summing to 13 min.", "BoltzTraP2, band interpolation and Boltzmann transport (36 atoms, 22 bands, 508 irreducible k-points): 10 s on 4 vCPUs (AMD EPYC).", "Together these used 3.4 vCPU-hours."]}}